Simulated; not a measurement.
{"formula": "Mn(BF4)2", "space_group": "C2/m", "property": "relaxed structure and formation energy", "method": {"name": "r²SCAN+U+rVV10 (U = 1.7 eV on Mn)", "program": "dft", "known_error": "On oxides and halides with a U in our tests, it missed measured formation enthalpies by 0.03 eV per atom and volumes by 2% on average; but in 131 F-rich crystals, r²SCAN+rVV10, mostly without a U, made every volume smaller than the measured one, by 6% on average. Its competing phases and elements may have used any of our builds. Put on one zero, their energies agreed within 0.13 meV per atom in nine of ten, but about one magnetic run in fifty ended in another state."}, "notes": ["A learned potential took the relaxation's first steps, and DFT finished it. No distortion of lower symmetry was looked for, except any that an order of spins or orbitals brings, so the crystal may be unstable against one.", "The hull is built from a list of measured and predicted phases of these elements, in the same method. Most of those were relaxed by a learned potential and then loosely by DFT, which in a few left the potential's cell as it was.", "The energies of the metals with a U, and of O₂, F₂ and Cl₂, each have a shift that is fitted to measured formation enthalpies.", "In our tests on fluorides of Cr and Co, the method favoured the metal's higher valence by about 0.2 eV per metal atom, which bears on the energy above the hull.", "A label such as F1 counts that element's sites, in the structure's order.", "The formation energy is relative to Mn's fitted energy, α-rhombohedral B and F₂'s fitted energy.", "In our tests on five chlorides and bromides, the gap in r²SCAN with a U was up to 1.5 eV too narrow. We have tested no fluoride, whose gap may be several eV too narrow.", "r²SCAN+U+rVV10 can choose the wrong magnetic order, or give one to a crystal that really has none."], "caution": "Some of these results are doubtful; see the notes after them.", "values": {"formation_energy_eV_per_atom": -3.005, "energy_above_hull_meV_per_atom": 52, "band_gap_eV": 6.02, "gap_is_direct": false, "least_direct_gap_eV": 6.19, "density_g_per_cm3": 3.12, "volume_Å3_per_atom": 11.07, "magnetic_order": "ferromagnetic", "kind_of_order_is_decided_in_this_method": false, "net_moment_μB_per_formula_unit": 5.0, "dimensions_of_bonding": 1, "is_polar": false, "nearest_neighbours_Å": {"B–F": 1.36, "Mn–F": 2.11}, "neighbours": {"Mn": "6 F (2 at 2.11 and 4 at 2.20 Å)", "B": "4 F (1 at 1.36 and 3 at 1.42 Å)", "F1": "1 B at 1.42 Å and 1 Mn at 2.11 Å (B–F–Mn 153°)", "F2": "1 B at 1.36 Å", "F3": "1 B at 1.42 Å and 1 Mn at 2.20 Å (B–F–Mn 98°)"}, "lowest_mixture_of_other_formulas": [{"formula": "Mn(BF4)F", "space_group": "C2/c", "share_of_atoms": 0.636, "formation_energy_eV_per_atom": -3.009, "structure_is_from": "Alexandria"}, {"formula": "BF3", "space_group": "P2_1/c", "share_of_atoms": 0.364, "formation_energy_eV_per_atom": -2.993, "structure_is_from": "the Materials Project"}], "energy_above_that_mixture_meV_per_atom": -1}, "measured": ["Measured on MnB2F8 (Pnma): volume 11.58 Å³/atom (diffraction)."], "structure": {"cell": {"a": 9.282, "b": 5.396, "c": 5.049, "beta": 105.56}, "sites": [["Mn", "2a", 0, 0, 0], ["B", "4i", 0.2008, 0, 0.6792], ["F", "4i", 0.1595, 0, 0.3875], ["F", "4i", 0.3523, 0, 0.7765], ["F", "8j", 0.1328, 0.206, 0.7723]], "relaxed_in": "r²SCAN+U+rVV10 (U = 1.7 eV on Mn)", "before_relaxation": {"source": "a calculated one from the Alexandria database", "space_group": "C2/m", "cell": {"a": 9.712, "b": 6.028, "c": 4.984, "beta": 103.42}, "sites": [["Mn", "2a", 0, 0, 0], ["B", "4i", 0.1981, 0, 0.6718], ["F", "4i", 0.1582, 0, 0.3744], ["F", "4i", 0.3418, 0, 0.7612], ["F", "8j", 0.1317, 0.1869, 0.7707]]}}, "notes_on_the_results": {"notes": ["Another state ties with parallel spins, which are shown by convention.", "The lowest orders that were compared lie within 1 meV per magnetic atom of each other, so in this method the crystal would order only below about 10 K, if at all, unless other pairs of spins couple more strongly.", "In a separate calculation of its elastic constants at 0 K, a strain lowered the structure's energy, so it came out mechanically unstable. These values are for it undistorted.", "Through its 6 F, Mn shares edges with 2 B, and corners with 2 B. Through its 4 F, B shares an edge with 1 Mn, and a corner with 1 Mn.", "The strongest bonds, judged by their lengths, form chains, and the shortest contact between those is F–F at 2.75 Å.", "The crystal lies 52 meV per atom above another structure of this formula, a measured one (COD 4331423) in space group Pnma. That structure has a formation energy of −3.056 eV per atom and 11.2 Å³ per atom, and is listed with 44 atoms in its primitive cell. On its own mesh of k-points, that structure's gap is 6.5 eV in r²SCAN+U+rVV10 (a full calculation may find another magnetic order, and a gap that differs by about 1 eV).", "The magnetic order is undecided, since the lowest states are too close to rank with confidence.", "The gap depends on the order: in r²SCAN+U+rVV10 and on the same k-points, another state, with opposed spins and no net moment, has a gap that is 0.10 eV wider.", "Occupations of the d shells' natural orbitals, out of 1 for each spin, with U = 1.7 eV on Mn: Mn, majority 1.00 × 4, 0.99 and minority 0.06, 0.05, 0.02 × 2, 0.01.", "The band gap runs from the top of the valence bands at the zone-boundary point k = (0.5, 0.5, 0) in the majority spin to the bottom of the conduction bands at Γ in the other. The least direct gap within one spin lies at Γ. Here k is in the reciprocal axes of the conventional cell."]}, "run_times": {"relaxation_and_ground_state": ["The learned potential PET-OMat, first guess at the structure, which DFT may not use (11 atoms): 11 s on 4 vCPUs (AMD EPYC).", "r²SCAN+U+rVV10 single point, 5 runs (11 atoms, spin-polarised): from 9 s (90 k-points, light settings) to 14 s (60 k-points) on 4 vCPUs (AMD EPYC), summing to 51 s.", "r²SCAN+U+rVV10 single point, 10 runs (spin-polarised, light settings): from 5 s (22 atoms, 36 k-points) to 15 s (22 atoms, 126 k-points) on 16 vCPUs (AMD EPYC), summing to 79 s.", "r²SCAN+U+rVV10 relaxation, 6 runs (spin-polarised): from 6 s (11 atoms, 72 k-points, 2 steps) to 26 s (22 atoms, 168 k-points, 2 steps) on 16 vCPUs (AMD EPYC), summing to 85 s.", "r²SCAN+U+rVV10 single point with band energies, 2 runs (11 atoms, 336 k-points, spin-polarised): 9 s (bands at 28 k-points) and 12 s (bands at 150 k-points) on 16 vCPUs (AMD EPYC).", "Together these used 53 vCPU-minutes."]}}